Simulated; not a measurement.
{"formula": "Ca2TiIr3Ge4", "space_group": "P-4m2", "property": "plasma frequency and Fermi velocity", "method": {"name": "r²SCAN", "program": "The DFT code and BoltzTraP2 26.3.1", "known_error": "In our tests on 28 metals, its plasma frequencies missed the measured ones by 13% in the median and were mostly too high, most of all in the magnets Fe and FeSn, at 1.7 and 2.6 times the measured."}, "notes": ["BoltzTraP2 interpolated the bands from 126 irreducible k-points. The sums over the Fermi surface are at 300 K, without spin–orbit coupling. The plasma frequency is Drude's, unscreened. All electrons are taken to have one mean free path λ, which isn't calculated. Correlations that make electrons heavier are left out."], "structure": {"cell": {"a": 4.116, "c": 10.837}, "sites": [["Ca", "2g", 0, 0.5, 0.2514], ["Ti", "1a", 0, 0, 0], ["Ir", "1b", 0.5, 0.5, 0], ["Ir", "2g", 0, 0.5, 0.6249], ["Ge", "1c", 0.5, 0.5, 0.5], ["Ge", "1d", 0, 0, 0.5], ["Ge", "2g", 0, 0.5, 0.8561]], "relaxed_in": "r²SCAN", "starting_structure": "a calculated one from the Alexandria database"}, "values": {"plasma_frequency_eV": 4.31, "rms_fermi_velocity_1e5_m_per_s": 4.81, "resistivity_times_mean_free_path_1e-16_ohm_m2": 13.6, "lowest_plasma_frequency_eV": 2.19, "highest_plasma_frequency_eV": 5.05, "resistivity_times_mean_free_path_along_best_axis_1e-16_ohm_m2": 10.1, "resistivity_times_mean_free_path_along_worst_axis_1e-16_ohm_m2": 44.5}, "ground_state": {"method": "r²SCAN", "program": "dft", "energy_above_hull_meV_per_atom": 97, "magnetic_order": "none"}, "notes_on_the_results": {"notes": ["The plasma frequency is 5.05 eV in the ab plane and 2.19 along c, with a root mean square of 4.31. On their own k-mesh, these sums have 0.56 states per eV and atom at the Fermi level.", "The resistivity times λ is 10.1 × 10⁻¹⁶ Ω m² in the ab plane and 44.5 along c, with a harmonic mean of 13.6."]}, "run_times": {"this_property": ["r²SCAN single point with band energies (10 atoms, 256 k-points, bands at 50 k-points): 31 s on 4 vCPUs (Intel Xeon).", "r²SCAN single point with band energies, 2 runs (10 atoms, 256 k-points): 11 s (bands at 126 k-points) and 32 s (bands at 320 k-points) on 16 vCPUs (AMD EPYC).", "BoltzTraP2, band interpolation and Boltzmann transport, 2 runs (10 atoms, 7 bands): 6 s (50 irreducible k-points) and 7 s (126 irreducible k-points) on 4 vCPUs (AMD EPYC).", "Together these used 14 vCPU-minutes."]}}